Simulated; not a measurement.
{"case": "Bi in place of Ge or Si at the interface of NiSi₀.₅Ge₀.₅(10-1) on Si₀.₅Ge₀.₅(111)", "method": "The results below are calculated by density functional theory, and not measured. Each follows the name of its functional. The learned potential PET-MAD relaxed 341 starting structures. From its lowest, undistorted sites and displacements of the best, r²SCAN in our DFT code (PAW, 500 eV, Gaussian smearing of 0.1 eV) relaxed 36 to 0.02 eV/Å on a shifted 3×3 k-mesh, and gave the listed sites' values on 6×5. The slab has a dipole correction. Its two ends are held, at the distance that PET-MAD's relaxation or else the clean cell gave, unless r²SCAN's stress across it was over 0.3 GPa and so reset that. HSE06, also in our DFT code, ran on the whole cell at r²SCAN's structures. Its value is its difference from r²SCAN on 3×3, added to r²SCAN's. Taking that on 2×2 instead moves the energies and shifts that are given by up to 0.02 eV. For 5 of HSE06's sites our DFT code warned that a state with a gap or unpaired electrons might lie lower, which wasn't pursued. Band edges are the bulk crystal's in the same functional, placed in the cell by the potential at its atoms. For the lower density, only each region's lowest site, and any undistorted rival of a distorted one, were relaxed again by r²SCAN in a wider cell, with spin where they had it and values on 3×3. The meshes leave a change of under about 0.03 eV between the densities unresolved. A site has spin only where a moment is given. Nothing has spin–orbit coupling.", "check_against_measurements": "This method failed its check against measurements: r²SCAN missed 14 segregation and partition energies at silicides and germanides by 0.46 eV (root mean square), against 0.28 eV for guessing zero, though nearly all of those rest on one study each and about half weren't at equilibrium. Its shifts at the lowest site missed 22 measured changes in the effective barrier, mostly at unknown densities of dopant, by 0.26 eV, against 0.29 eV for guessing no change, and had the right sign for only 11 of the 15 that were 0.1 eV or more. No measurement tested the segregation energy from the semiconductor's interior, which site is lowest, the barriers themselves, or any value in HSE06 or at the lower density.", "numerical_checks": "In 24 cases at contacts, r²SCAN single points in VASP came within 0.08 eV of our DFT code's for one segregation energy each and any shift, and a finer k-mesh moved those by up to 0.04 eV. A longer search found no lower site for that energy but for a form of Se in Si that only a dense sheet can take. A slab thinner by a fifth moved four dopants' energies at one contact by up to 0.07 eV from the semiconductor's interior and 0.13 eV from the metal's.", "limits": "This is one ordered interface at 0 K, with one dopant atom in each cell. It has no steps, dislocations, vacancies, clusters or second phases, which can dominate a real sample, and nothing tests whether so much of the dopant would dissolve.", "interface": "Calculated figures here are r²SCAN's, unless another method is named. NiSi₀.₅Ge₀.₅ (MnP type, with a = 5.21, b = 3.38 and c = 5.72 Å before straining) is laid with its (10-1) face on Si₀.₅Ge₀.₅(111), and its [1 0 1] direction along the semiconductor's [0 −1 1]. The semiconductor has r²SCAN's own lattice, and the contact is strained to fit it, by +1.4% along that direction and +0.5% across it. That leaves it under a mean tension of 2.2 GPa, which a relaxed film lacks. That stress lowers a dopant's energy inside the contact by about 0.07 eV for each 5 Å³ that it adds, and does the opposite for one that shrinks the crystal. This orientation was picked because it fits a small cell, and needn't be the one in which a real film grows. The SiGe is an ordered stand-in for the random alloy, in which every atom has two Si and two Ge neighbours. The contact's Si and Ge are ordered too. The Si₀.₅Ge₀.₅ ends in a plane of 2 Ge and 2 Si. The next plane has 2 Si and 2 Ge, and the one over it 4 Ni and 2 Ge. At the interface, 2 Si and 1 Ge lie off the contact's own sites, and are counted with it. The bonds from the semiconductor to the contact, up to 1.2 times the sum of the covalent radii, are 2 Ge–Ge of 2.40 to 2.42 Å and 2 Si–Si of 2.38 to 2.44 Å. The slab has 30 Å of the semiconductor under 16 Å of the contact. The contact's far face is held on the strained crystal's sites, and is bare. Hydrogen closes every bond of the semiconductor's far face. The learned potential PET-MAD searched over where each crystal ends and how the two lie, with single atoms of Ni and Si added or removed, and r²SCAN relaxed 10 of its lowest structures. The lowest of those was taken. Short anneals with that potential then found no lower arrangement of the same atoms. The search may have missed a lower structure, and kept only abrupt ones, so any mixing or further reaction of the two crystals is left out. The structure wasn't compared with a measured one.", "definitions": "The segregation energy is that of the cell with Bi on the lowest site found at the interface, less that with it on the lowest found in one side's interior, both in place of Ge or Si. It is negative where the dopant prefers the interface, which reaches from about 4.6 Å under the boundary to 3.6 Å over it. The boundary is the height at which Si₀.₅Ge₀.₅, below, meets NiSi₀.₅Ge₀.₅. The energies in sites count from that lowest site at the interface. Every cell is neutral and has one dopant, so in an interior too the dopants form a sheet. Its carriers can pass to the other side, 1 to 2 nm away, so that reference isn't a bulk crystal's at a set Fermi level. The shift is the doped cell's barrier for electrons less the clean cell's, from the electrostatic potential at the deep atoms of each side, so that it includes any band bending in the first 1 to 2 nm. The barrier for holes changes by as much the other way. A barrier lies between the Fermi level and a band edge of bulk Si₀.₅Ge₀.₅, and is negative where the Fermi level is in that band. Bi was also tried in place of Ni or as an interstitial, with DFT only where the potential put that near the lowest. Sites that replace different atoms are compared at the chemical potentials that the crystals Si, Ge and Ni₂SiGe set.", "warnings": ["Some of these results are doubtful; see the notes after them."], "dopant_density_in_1e14_per_cm2": 1.88, "segregation_energy_eV": {"from the interior of Si₀.₅Ge₀.₅": {"r2SCAN": -1.03, "HSE06": -1.14}, "from the interior of NiSi₀.₅Ge₀.₅": {"r2SCAN": -1.0, "HSE06": -0.93}}, "electron_barrier_shift_eV": {"r2SCAN": -0.05, "HSE06": -0.05}, "lowest_site_at_the_interface": {"relaxed_in": "r2SCAN", "place": "the first atomic layer of NiSi₀.₅Ge₀.₅", "sort": "in place of Ge", "height_over_the_boundary_A": 1.0, "neighbours": "2 Ni at 2.59 to 2.62 Å and 2 Ge at 2.67 to 2.81 Å", "replaces_atom": 82, "largest_move_of_another_atom_A": 0.9}, "partition_energy_eV": {"inside NiSi₀.₅Ge₀.₅ less inside Si₀.₅Ge₀.₅": {"r2SCAN": -0.03, "HSE06": -0.21}}, "barriers_eV": {"r2SCAN": {"clean": {"for electrons": 0.35, "for holes": 0.25}, "doped": {"for electrons": 0.3, "for holes": 0.3}}, "HSE06": {"clean": {"for electrons": 0.48, "for holes": 0.44}, "doped": {"for electrons": 0.43, "for holes": 0.49}}}, "at_a_lower_density_in_r2SCAN": {"dopant_density_in_1e14_per_cm2": 0.94, "segregation_energy_eV": {"from the interior of Si₀.₅Ge₀.₅": -0.92, "from the interior of NiSi₀.₅Ge₀.₅": -0.98}, "electron_barrier_shift_eV": -0.02, "neighbours_at_the_interface": "2 Ni at 2.57 to 2.61 Å and 2 Ge at 2.66 to 2.80 Å"}, "sites": [{"relaxed_in": "r2SCAN", "place": "the interior of Si₀.₅Ge₀.₅", "sort": "in place of Ge", "height_over_the_boundary_A": -14.7, "neighbours": "2 Si at 2.64 Å and 2 Ge at 2.69 to 2.70 Å", "replaces_atom": 39, "counts_as_the_interface": false, "energy_eV": {"r2SCAN": 1.03, "HSE06": 1.14}, "raises_the_upper_ends_levels_against_the_lowers_by_eV": {"r2SCAN": 0.41}}, {"relaxed_in": "r2SCAN", "place": "the interior of Si₀.₅Ge₀.₅", "sort": "in place of Si", "height_over_the_boundary_A": -14.0, "neighbours": "2 Si at 2.65 to 2.67 Å and 2 Ge at 2.68 to 2.69 Å", "replaces_atom": 40, "counts_as_the_interface": false, "energy_eV": {"r2SCAN": 1.08}, "raises_the_upper_ends_levels_against_the_lowers_by_eV": {"r2SCAN": 0.42}}, {"relaxed_in": "r2SCAN", "place": "the sixth atomic layer of Si₀.₅Ge₀.₅", "sort": "in place of Si", "height_over_the_boundary_A": -8.4, "neighbours": "2 Si at 2.65 to 2.66 Å and 2 Ge at 2.68 Å", "replaces_atom": 69, "counts_as_the_interface": false, "energy_eV": {"r2SCAN": 1.02}, "raises_the_upper_ends_levels_against_the_lowers_by_eV": {"r2SCAN": 0.38}}, {"relaxed_in": "r2SCAN", "place": "the third atomic layer of Si₀.₅Ge₀.₅", "sort": "in place of Ge", "height_over_the_boundary_A": -4.1, "neighbours": "2 Si at 2.66 to 2.67 Å and 2 Ge at 2.70 to 2.81 Å", "replaces_atom": 74, "largest_move_of_another_atom_A": 0.7, "counts_as_the_interface": true, "energy_eV": {"r2SCAN": 0.7, "HSE06": 0.76}, "electron_barrier_shift_eV": {"r2SCAN": -0.34, "HSE06": -0.44}}, {"relaxed_in": "r2SCAN", "place": "the first atomic layer of Si₀.₅Ge₀.₅", "sort": "in place of Ge", "height_over_the_boundary_A": -0.7, "neighbours": "2 Si at 2.66 to 2.68 Å and 2 Ge at 2.73 to 2.97 Å", "replaces_atom": 84, "moved_off_that_site_A": 0.7, "largest_move_of_another_atom_A": 1.2, "counts_as_the_interface": true, "energy_eV": {"r2SCAN": 0.18}, "electron_barrier_shift_eV": {"r2SCAN": 0.09}}, {"relaxed_in": "r2SCAN", "place": "the first atomic layer of NiSi₀.₅Ge₀.₅", "sort": "in place of Ge", "height_over_the_boundary_A": 0.9, "neighbours": "2 Ni at 2.58 to 2.59 Å and 2 Ge at 2.66 to 2.71 Å", "replaces_atom": 82, "counts_as_the_interface": true, "energy_eV": {"r2SCAN": 0.12}, "electron_barrier_shift_eV": {"r2SCAN": -0.17}}, {"relaxed_in": "r2SCAN", "place": "the first atomic layer of NiSi₀.₅Ge₀.₅", "sort": "in place of Si", "height_over_the_boundary_A": 0.9, "neighbours": "3 Ni at 2.66 to 3.04 Å, 2 Si at 2.67 to 2.88 Å and 1 Ge at 2.95 Å", "replaces_atom": 87, "moved_off_that_site_A": 0.6, "counts_as_the_interface": true, "energy_eV": {"r2SCAN": 0.02, "HSE06": 0.01}, "electron_barrier_shift_eV": {"r2SCAN": -0.01, "HSE06": 0.0}}, {"relaxed_in": "r2SCAN", "place": "the first atomic layer of NiSi₀.₅Ge₀.₅", "sort": "in place of Ge", "height_over_the_boundary_A": 1.0, "neighbours": "2 Ni at 2.59 to 2.62 Å and 2 Ge at 2.67 to 2.81 Å", "replaces_atom": 82, "largest_move_of_another_atom_A": 0.9, "counts_as_the_interface": true, "energy_eV": {"r2SCAN": 0.0, "HSE06": 0.0}, "electron_barrier_shift_eV": {"r2SCAN": -0.05, "HSE06": -0.05}}, {"relaxed_in": "r2SCAN", "place": "the interface", "sort": "in place of Ge", "height_over_the_boundary_A": 1.0, "neighbours": "2 Ni at 2.49 to 2.85 Å, 2 Si at 2.71 to 2.91 Å and 1 Ge at 2.81 Å", "replaces_atom": 94, "moved_off_that_site_A": 2.1, "largest_move_of_another_atom_A": 1.3, "counts_as_the_interface": true, "energy_eV": {"r2SCAN": 0.11}, "electron_barrier_shift_eV": {"r2SCAN": 0.12}}, {"relaxed_in": "r2SCAN", "place": "the interior of NiSi₀.₅Ge₀.₅", "sort": "in place of Ge", "height_over_the_boundary_A": 8.7, "neighbours": "6 Ni at 2.51 to 2.71 Å and 2 Ge at 2.94 Å", "replaces_atom": 117, "counts_as_the_interface": false, "energy_eV": {"r2SCAN": 1.02}}, {"relaxed_in": "r2SCAN", "place": "the interior of NiSi₀.₅Ge₀.₅", "sort": "in place of Ge", "height_over_the_boundary_A": 10.2, "neighbours": "6 Ni at 2.52 to 2.66 Å and 2 Ge at 2.96 to 2.97 Å", "replaces_atom": 123, "counts_as_the_interface": false, "energy_eV": {"r2SCAN": 1.0, "HSE06": 0.93}}], "change_in_an_electrons_potential_energy": {"about": "In r²SCAN, with the dopant on that lowest site: the median over the other atoms in slices of 4 Å, against the deep atoms of Si₀.₅Ge₀.₅.", "height_over_the_boundary_A": [-30, -26, -22, -18, -14, -10, -6, -2, 2, 6, 10, 14, 16], "eV": [0.0, 0.0, 0.0, 0.0, 0.0, 0.0, 0.0, -0.03, 0.02, 0.04, 0.05, 0.04, 0.04]}, "structures": {"about": "Cartesian positions in Å, both relaxed in r²SCAN. The doped one has the lowest site at the interface, and began from PET-MAD's relaxed structure. Atoms count from 1.", "cell": [[0.0, 6.7959, 0.0], [-7.8472, 0.0, 0.0], [0.0, 0.0, 61.7188]], "boundary_z": 38.8, "held_atoms": [1, 2, 3, 4, 13, 14, 15, 16, 25, 26, 27, 28, 126, 127, 128, 129, 130, 131, 132, 133, 145, 146, 147, 148, 149, 150, 151, 152], "clean": ["Si -3.906 2.321 8.062", "Ge -1.944 1.154 8.769", "Ge -1.944 5.625 8.037", "Si -3.906 4.532 8.863", "Si -3.904 4.570 11.219", "Ge -1.942 3.422 11.992", "Ge -1.942 1.106 11.210", "Si -3.903 6.789 12.037", "Si -3.902 0.033 14.403", "Ge -1.940 5.692 15.195", "Ge -1.940 3.374 14.430", "Si -3.901 2.250 15.237", "Si -7.829 2.321 8.062", "Ge -5.868 1.154 8.769", "Ge -5.868 5.625 8.037", "Si -7.829 4.532 8.863", "Si -7.827 4.570 11.219", "Ge -5.865 3.422 11.992", "Ge -5.865 1.106 11.210", "Si -7.827 6.789 12.037", "Si -7.825 0.033 14.403", "Ge -5.863 5.692 15.195", "Ge -5.864 3.374 14.430", "Si -7.825 2.250 15.237", "H -3.906 2.386 6.569", "H -1.944 5.560 6.500", "H -7.829 2.386 6.569", "H -5.867 5.560 6.500", "Si -3.900 2.293 17.605", "Ge -1.938 1.160 18.400", "Ge -1.938 5.640 17.634", "Si -3.900 4.512 18.438", "Si -3.898 4.554 20.808", "Ge -1.935 3.423 21.605", "Ge -1.936 1.108 20.837", "Si -3.897 6.775 21.639", "Si -3.896 0.022 24.008", "Ge -1.933 5.687 24.804", "Ge -1.933 3.370 24.044", "Si -3.894 2.240 24.847", "Si -3.891 2.283 27.218", "Ge -1.930 1.147 28.023", "Ge -1.931 5.635 27.240", "Si -3.897 4.510 28.033", "Si -3.898 4.558 30.398", "Ge -1.944 3.420 31.182", "Ge -1.926 1.091 30.467", "Si -3.894 6.763 31.275", "Si -3.888 0.005 33.658", "Ge -1.907 5.667 34.411", "Ge -1.955 3.369 33.606", "Si -3.898 2.238 34.457", "Si -7.823 2.293 17.605", "Ge -5.861 1.160 18.401", "Ge -5.861 5.640 17.634", "Si -7.823 4.512 18.437", "Si -7.821 4.554 20.807", "Ge -5.859 3.422 21.607", "Ge -5.859 1.108 20.838", "Si -7.821 6.775 21.637", "Si -7.820 0.023 24.006", "Ge -5.859 5.688 24.803", "Ge -5.857 3.370 24.046", "Si -7.819 2.240 24.847", "Si -7.817 2.281 27.219", "Ge -5.852 1.153 28.017", "Ge -5.859 5.638 27.238", "Si -7.817 4.505 28.041", "Si -7.816 4.548 30.409", "Ge -5.849 3.424 31.203", "Ge -5.847 1.101 30.457", "Si -7.800 6.758 31.264", "Si -7.788 0.004 33.639", "Ge -5.835 5.655 34.498", "Ge -5.850 3.370 33.639", "Si 0.010 2.257 34.374", "Si -3.887 2.290 36.835", "Ge -1.939 1.128 37.555", "Ge -1.864 5.598 36.844", "Si -3.779 4.477 37.743", "Si -3.250 4.398 40.062", "Ge -1.366 1.008 39.908", "Si -0.017 2.304 36.712", "Ge -5.905 1.178 37.484", "Ge -5.824 5.570 36.982", "Si -7.809 4.441 37.780", "Si -0.032 4.397 40.213", "Ge -6.777 1.083 39.715", "Ni -7.041 1.016 43.625", "Ni -2.861 2.677 43.672", "Ni -1.629 2.956 41.282", "Ni -5.666 0.993 41.605", "Si -1.393 1.013 42.777", "Ge -4.016 2.609 41.501", "Si -7.208 2.757 42.037", "Ge -4.613 1.006 43.746", "Ni -5.162 2.776 45.259", "Ni -1.363 1.008 45.104", "Si -4.884 1.009 46.758", "Ge -7.519 2.696 45.303", "Si -2.892 2.709 45.951", "Ni -6.908 4.399 43.721", "Ni -2.855 6.140 43.669", "Ni -1.629 5.855 41.274", "Ni -5.728 4.419 41.356", "Si -1.311 4.407 43.018", "Ge -4.003 6.200 41.497", "Si -7.222 6.054 42.050", "Ge -4.546 4.410 43.537", "Ni -5.162 6.037 45.263", "Ni -1.386 4.408 45.219", "Si -4.858 4.407 46.818", "Ge -7.516 6.117 45.295", "Si -2.891 6.105 45.949", "Ni -2.613 1.008 47.487", "Ni -6.414 2.699 47.554", "Ge -0.268 1.008 47.418", "Ni -6.165 1.009 51.337", "Ni -2.096 2.706 51.377", "Ni -0.865 2.705 49.052", "Ni -4.913 1.009 49.025", "Si -0.564 1.009 50.609", "Ge -3.216 2.701 49.153", "Si -6.453 2.704 49.809", "Ge -3.811 1.009 51.281", "Ni -1.909 1.009 55.179", "Ni -5.703 2.708 55.219", "Ni -4.457 2.708 52.899", "Ni -0.663 1.009 52.860", "Si -4.171 1.009 54.442", "Ge -6.812 2.708 52.979", "Si -2.195 2.708 53.636", "Ge -7.401 1.009 55.099", "Ni -2.597 4.407 47.527", "Ni -6.414 6.115 47.555", "Ge -0.247 4.408 47.432", "Ni -6.166 4.407 51.332", "Ni -2.096 6.108 51.377", "Ni -0.865 6.108 49.052", "Ni -4.912 4.407 49.046", "Si -0.570 4.407 50.609", "Ge -3.217 6.112 49.153", "Si -6.453 6.110 49.809", "Ge -3.807 4.407 51.290", "Ni -1.909 4.407 55.179", "Ni -5.703 6.106 55.219", "Ni -4.457 6.106 52.899", "Ni -0.663 4.407 52.860", "Si -4.171 4.407 54.442", "Ge -6.812 6.106 52.979", "Si -2.195 6.106 53.636", "Ge -7.401 4.407 55.099"], "doped": ["Si -3.906 2.321 7.861", "Ge -1.944 1.154 8.568", "Ge -1.944 5.625 7.836", "Si -3.906 4.532 8.661", "Si -3.897 4.588 11.018", "Ge -1.934 3.443 11.793", "Ge -1.934 1.124 11.010", "Si -3.895 6.809 11.838", "Si -3.888 0.068 14.206", "Ge -1.926 5.729 14.999", "Ge -1.926 3.409 14.232", "Si -3.887 2.287 15.041", "Si -7.829 2.321 7.861", "Ge -5.868 1.154 8.568", "Ge -5.868 5.625 7.836", "Si -7.829 4.532 8.661", "Si -7.820 4.588 11.018", "Ge -5.858 3.443 11.793", "Ge -5.858 1.124 11.011", "Si -7.819 6.809 11.838", "Si -7.812 0.068 14.206", "Ge -5.849 5.729 14.999", "Ge -5.850 3.409 14.233", "Si -7.810 2.287 15.041", "H -3.906 2.386 6.368", "H -1.944 5.560 6.299", "H -7.829 2.386 6.368", "H -5.867 5.560 6.299", "Si -3.880 2.345 17.409", "Ge -1.917 1.214 18.206", "Ge -1.917 5.692 17.440", "Si -3.878 4.566 18.245", "Si -3.871 4.623 20.616", "Ge -1.908 3.493 21.416", "Ge -1.909 1.178 20.644", "Si -3.869 6.847 21.446", "Si -3.862 0.110 23.815", "Ge -1.899 5.777 24.611", "Ge -1.899 3.456 23.856", "Si -3.859 2.327 24.662", "Si -3.851 2.384 27.037", "Ge -1.890 1.248 27.844", "Ge -1.891 5.739 27.046", "Si -3.853 4.617 27.843", "Si -3.847 4.680 30.206", "Ge -1.888 3.542 30.984", "Ge -1.880 1.204 30.293", "Si -3.852 6.879 31.103", "Si -3.847 0.133 33.491", "Ge -1.866 5.783 34.234", "Ge -1.883 3.498 33.404", "Si -3.845 2.393 34.219", "Si -7.803 2.345 17.410", "Ge -5.840 1.215 18.206", "Ge -5.841 5.692 17.440", "Si -7.801 4.566 18.245", "Si -7.794 4.623 20.616", "Ge -5.832 3.493 21.418", "Ge -5.832 1.178 20.645", "Si -7.793 6.847 21.445", "Si -7.786 0.110 23.814", "Ge -5.824 5.779 24.613", "Ge -5.823 3.456 23.860", "Si -7.785 2.327 24.662", "Si -7.778 2.383 27.036", "Ge -5.813 1.258 27.841", "Ge -5.816 5.744 27.049", "Si -7.775 4.614 27.845", "Si -7.769 4.674 30.210", "Ge -5.803 3.562 31.008", "Ge -5.803 1.225 30.286", "Si -7.751 6.875 31.098", "Si -7.735 0.127 33.482", "Ge -5.786 5.801 34.391", "Ge -5.796 3.535 33.442", "Si 0.088 2.393 34.179", "Si -3.862 2.487 36.574", "Ge -1.903 1.309 37.157", "Ge -1.837 5.723 36.673", "Si -3.732 4.601 37.643", "Si -3.286 4.386 40.009", "Bi -1.162 1.034 39.706", "Si 0.087 2.474 36.514", "Ge -5.806 1.375 37.382", "Ge -5.773 5.742 36.925", "Si -7.788 4.589 37.650", "Si 0.014 4.259 40.062", "Ge -6.377 2.007 39.671", "Ni -7.053 0.840 43.627", "Ni -2.846 2.653 43.686", "Ni -1.632 3.024 41.289", "Ni -5.702 1.018 41.594", "Si -1.419 0.935 42.802", "Ge -3.926 2.519 41.517", "Si -7.313 2.666 42.254", "Ge -4.636 0.986 43.734", "Ni -5.162 2.771 45.257", "Ni -1.375 0.973 45.111", "Si -4.898 0.993 46.745", "Ge -7.512 2.654 45.253", "Si -2.902 2.683 45.956", "Ni -6.902 4.427 43.701", "Ni -2.912 6.097 43.659", "Ni -1.622 5.774 41.260", "Ni -5.750 4.074 41.205", "Si -1.303 4.432 43.035", "Ge -4.116 6.133 41.423", "Si -7.128 5.932 41.877", "Ge -4.565 4.361 43.492", "Ni -5.183 6.010 45.235", "Ni -1.409 4.377 45.234", "Si -4.870 4.395 46.814", "Ge -7.544 6.067 45.345", "Si -2.920 6.078 45.943", "Ni -2.631 0.984 47.482", "Ni -6.423 2.678 47.545", "Ge -0.283 0.996 47.420", "Ni -6.170 1.004 51.334", "Ni -2.100 2.701 51.376", "Ni -0.873 2.695 49.052", "Ni -4.923 0.996 49.019", "Si -0.570 1.000 50.609", "Ge -3.227 2.686 49.155", "Si -6.455 2.696 49.803", "Ge -3.815 1.005 51.282", "Ni -1.909 1.009 55.179", "Ni -5.703 2.708 55.219", "Ni -4.457 2.708 52.899", "Ni -0.663 1.009 52.860", "Si -4.171 1.009 54.442", "Ge -6.812 2.708 52.979", "Si -2.195 2.708 53.637", "Ge -7.401 1.009 55.100", "Ni -2.612 4.389 47.529", "Ni -6.419 6.102 47.552", "Ge -0.258 4.383 47.432", "Ni -6.169 4.400 51.330", "Ni -2.101 6.103 51.377", "Ni -0.870 6.091 49.054", "Ni -4.917 4.400 49.040", "Si -0.574 4.398 50.611", "Ge -3.222 6.099 49.154", "Si -6.458 6.101 49.809", "Ge -3.811 4.403 51.290", "Ni -1.909 4.407 55.179", "Ni -5.703 6.106 55.219", "Ni -4.457 6.106 52.899", "Ni -0.663 4.407 52.860", "Si -4.171 4.407 54.442", "Ge -6.812 6.106 52.979", "Si -2.195 6.106 53.637", "Ge -7.401 4.407 55.100"]}, "notes_on_the_results": {"warnings": ["On some of the other sites r²SCAN's Fermi level reaches a band edge, which limits their shifts."]}, "run_times": ["r²SCAN relaxation in our DFT code, 49 runs (152 to 153 atoms): 287 to 933 s each on 16 vCPUs (AMD EPYC).", "search of the dopant's sites with the learned potential PET-MAD (152 atoms): 988 s on 16 vCPUs (AMD EPYC).", "r²SCAN single point in our DFT code, 31 runs (2 to 152 atoms): 5 to 993 s each on 16 vCPUs (AMD EPYC, Intel Xeon).", "HSE06 single point in our DFT code, 6 runs (152 atoms): 378 to 688 s each on 60 vCPUs (Intel Xeon).", "HSE06 single point in our DFT code, 2 runs (2 atoms): 6 to 7 s each on 16 vCPUs (AMD EPYC).", "HSE06 single point in our DFT code, 6 runs (152 atoms): 183 to 269 s each on 32 vCPUs (AMD EPYC).", "r²SCAN relaxation in our DFT code, 5 runs (304 atoms): 370 to 638 s each on 32 vCPUs (AMD EPYC).", "r²SCAN single point in our DFT code, 5 runs (304 atoms): 405 to 686 s each on 32 vCPUs (AMD EPYC).", "r²SCAN band edges of a bulk crystal in our DFT code, 2 runs (4 atoms): 8 to 9 s each on 16 vCPUs (AMD EPYC).", "HSE06 band edges of a bulk crystal in our DFT code (4 atoms): 20 s on 16 vCPUs (AMD EPYC)."]}